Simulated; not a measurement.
{"material": "amorphous Zr₆₇Y₃₃ oxide", "family": "amorphous high-κ oxides", "design": {"base": "Zr", "second": "Y", "second_percent": 33, "third": null, "third_percent": 0, "fourth": null, "fourth_percent": 0, "nitrogen": 0}, "nominal_atomic_percent": {"O": 64.73, "Y": 11.64, "Zr": 23.63}, "method": "One cell of this glass, which learned potentials quenched from the melt and DFT then relaxed. One cell's values scatter about the glass's. Springs kept the hot anions from pairing. So fast a quench leaves more disorder than a real glass has, and the composition may really crystallise or unmix. VASP then calculated the cells in r²SCAN+rVV10 at one k-point, without spin. A cell counts as relaxed if no force is over 0.15 eV/Å. A learned potential proposes how the ions follow a strain or a field, and directions in which it slides are pinned. That can leave one cell's modulus a fifth too high. The moduli are Voigt's averages, an upper bound. Neighbours are counted within 1.32 times the cation's usual distance to its three nearest anions, and their means are over the cations. The mean bond length averages each kind of bond's median. The formation energy is from the elements' crystals and molecules, whose runs had their own cutoff and k-meshes, with no correction. The electrons' responses are plain r²SCAN's. The spectrum is of independent electrons on a finer mesh, with the empty bands raised by HSE06's shift. Tauc's line is fitted where α is 30,000 to 200,000 per cm, and no gap is given where it ends well below the cells' lowest transitions. The index is at 633 nm, from ε∞ in a finite field, with that spectrum's dispersion.", "check_against_measurements": {"summary": "Against measurements on dense films and bulk glasses of oxides and oxynitrides, this method's mean error, and its root-mean-square error in a change, were: density 1% low and 5% (45 cases); Young's modulus 18% low and 21% (29 cases); index 1% high and 3% (34 cases); dielectric constant κ 3% low and 37% (76 cases); Tauc gap 13% low and 23% (31 cases, and 1 with no value). Over amorphous materials of all sorts, they were 1% high and 2% for 50 bond lengths, and 1% high and 13% for 53 coordination numbers. No formation energy or thermal conductivity was compared.", "properties": {"density": {"bar": "met", "least_change_taken_as_resolved": "12%"}, "Young's modulus": {"bar": "missed, with an error in a change of 21% (23% among films), against a bar of 11% and 64% for predicting no change", "least_change_taken_as_resolved": "26%"}, "refractive index": {"bar": "missed, with an error in a change of 4.1% among films, against a bar of 3.5% and 19% for predicting no change", "least_change_taken_as_resolved": "7%"}, "dielectric constant κ": {"bar": "missed, with an error in a change of 37% (45% among films), against a bar of 15% and 90% for predicting no change", "least_change_taken_as_resolved": "57%"}, "Tauc gap": {"bar": "missed, with an error in a change of 23%, against a bar of 9% and 39% for predicting no change", "least_change_taken_as_resolved": "26%"}, "mean bond length": {"bar": "missed, with an error in a change of 2.7% among films, against a bar of 2% and 22% for predicting no change", "least_change_taken_as_resolved": "4%"}, "mean coordination number": {"bar": "missed, with an error in a change of 13% (15% among films), against a bar of 10% and 69% for predicting no change", "least_change_taken_as_resolved": "17%"}}}, "known_limit": "In the comparison with measurements, five of nine films with much La or Zr had a calculated κ of 1.6 to 1.8 times the measured one, though two of LaLuO₃ had a third too little. So a rise in κ that comes from adding either may not be real.", "atoms_in_the_cell": {"O": 66, "Y": 12, "Zr": 24}, "density_g_per_cm3": 5.418, "youngs_modulus_gpa": 126.412, "mean_coordination": 6.667, "mean_bond_length_angstrom": 2.196, "formation_energy_ev_per_atom": -3.754, "static_dielectric_constant": 22.134, "refractive_index": 2.121, "tauc_gap_ev": 5.117, "bulk_modulus_gpa": 135.115, "shear_modulus_gpa": 47.026, "electronic_dielectric_constant": 4.355, "hse06_gap_between_levels_at_gamma_ev": 4.965, "failures": [], "structure_from_the_learned_potential": {"cubic_cell_side_angstrom": 11.026, "positions_angstrom": {"O": [[10.019, 10.277, 4.237], [3.236, 6.819, 0.387], [10.741, 1.621, 6.841], [0.647, 4.225, 5.093], [2.777, 1.844, 0.039], [4.684, 2.482, 4.984], [1.517, 5.8, 7.41], [10.823, 7.905, 7.687], [0.005, 4.962, 1.128], [2.213, 1.68, 8.391], [6.758, 10.322, 8.857], [1.911, 4.104, 9.481], [6.943, 1.717, 2.951], [9.261, 4.769, 3.188], [5.38, 7.584, 1.745], [2.184, 8.418, 2.173], [7.549, 9.866, 1.998], [0.556, 10.178, 6.41], [8.959, 3.097, 0.324], [4.225, 1.962, 2.417], [10.983, 1.503, 9.897], [10.158, 2.079, 4.064], [3.036, 10.358, 7.742], [2.675, 8.081, 5.951], [0.651, 9.915, 9.119], [1.783, 5.491, 2.984], [5.676, 2.84, 10.275], [3.671, 5.355, 5.288], [1.049, 6.774, 10.167], [8.079, 8.567, 5.333], [9.522, 5.866, 9.551], [8.613, 1.356, 8.521], [5.549, 8.886, 6.984], [8.266, 0.811, 5.605], [6.559, 10.473, 4.393], [3.391, 7.834, 8.489], [4.339, 5.019, 9.994], [10.424, 3.938, 7.909], [0.758, 8.345, 4.293], [3.996, 10.384, 2.424], [8.102, 6.964, 3.03], [6.268, 6.417, 5.025], [3.814, 10.888, 5.114], [5.422, 5.912, 7.582], [6.987, 5.236, 0.257], [1.551, 10.956, 3.52], [5.856, 0.817, 6.937], [8.29, 5.763, 7.078], [5.502, 8.864, 10.579], [1.229, 10.874, 0.814], [2.099, 1.847, 5.665], [9.714, 0.468, 1.914], [6.96, 3.35, 7.932], [10.166, 6.585, 5.494], [3.229, 9.803, 10.408], [1.624, 2.684, 2.68], [10.658, 7.753, 1.212], [4.527, 0.83, 9.106], [4.982, 4.456, 2.094], [7.601, 3.973, 5.201], [8.234, 7.834, 10.866], [9.3, 10.218, 10.239], [7.299, 0.903, 10.993], [4.469, 8.22, 4.237], [3.993, 3.167, 7.548], [9.059, 9.832, 7.301]], "Y": [[10.232, 8.163, 9.988], [3.421, 3.832, 3.552], [1.511, 6.294, 5.078], [8.751, 2.728, 6.603], [1.429, 3.407, 7.147], [7.079, 5.317, 8.904], [8.904, 6.081, 1.275], [6.572, 8.388, 3.492], [0.084, 9.653, 2.36], [5.595, 4.147, 6.177], [6.737, 2.947, 1.125], [10.753, 3.929, 10.179]], "Zr": [[1.977, 0.307, 9.907], [3.724, 2.947, 9.595], [2.476, 1.037, 1.931], [2.812, 9.301, 4.185], [3.741, 1.147, 6.832], [0.429, 0.857, 5.057], [5.116, 5.845, 0.785], [10.998, 3.838, 3.259], [8.359, 0.416, 3.558], [7.182, 10.23, 6.507], [7.387, 9.609, 11.02], [10.067, 8.735, 5.659], [2.68, 6.059, 9.259], [3.895, 8.839, 1.036], [1.328, 6.61, 1.297], [1.745, 8.818, 7.631], [4.772, 9.667, 8.825], [5.155, 0.884, 3.845], [9.374, 1.099, 0.092], [10.242, 0.174, 8.17], [10.205, 5.92, 7.573], [8.231, 5.842, 4.78], [4.711, 7.175, 6.115], [6.568, 1.459, 8.976]]}}, "structure_relaxed_by_dft": {"cubic_cell_side_angstrom": 10.974, "positions_angstrom": {"O": [[9.938, 10.241, 4.243], [3.253, 6.771, 0.395], [10.716, 1.638, 6.78], [0.586, 4.187, 5.063], [2.761, 1.864, 0.04], [4.686, 2.424, 4.972], [1.521, 5.788, 7.387], [10.769, 7.872, 7.639], [0.043, 4.927, 1.118], [2.189, 1.686, 8.311], [6.772, 10.259, 8.826], [1.958, 4.115, 9.459], [6.88, 1.716, 2.932], [9.175, 4.748, 3.125], [5.37, 7.586, 1.749], [2.171, 8.366, 2.174], [7.542, 9.839, 2.005], [0.61, 10.135, 6.346], [8.944, 3.105, 0.349], [4.164, 1.962, 2.414], [10.965, 1.505, 9.864], [10.034, 2.068, 4.048], [3.03, 10.331, 7.709], [2.625, 8.033, 5.908], [0.654, 9.894, 9.06], [1.75, 5.44, 2.979], [5.759, 2.927, 10.147], [3.603, 5.296, 5.262], [1.126, 6.858, 10.09], [8.035, 8.462, 5.351], [9.577, 5.851, 9.597], [8.613, 1.401, 8.543], [5.537, 8.824, 6.94], [8.188, 0.852, 5.638], [6.558, 10.426, 4.396], [3.438, 7.804, 8.377], [4.403, 5.02, 9.962], [10.397, 3.914, 7.895], [0.695, 8.279, 4.258], [3.989, 10.341, 2.394], [8.062, 6.944, 2.997], [6.209, 6.354, 5.034], [3.773, 10.817, 5.069], [5.298, 5.83, 7.559], [6.963, 5.202, 0.296], [1.521, 10.878, 3.483], [5.749, 0.697, 6.965], [8.193, 5.63, 7.128], [5.475, 8.828, 10.522], [1.228, 10.78, 0.782], [2.109, 1.895, 5.563], [9.691, 0.497, 1.91], [6.878, 3.24, 7.775], [10.085, 6.525, 5.501], [3.204, 9.716, 10.315], [1.543, 2.621, 2.669], [10.613, 7.704, 1.197], [4.493, 0.849, 9.167], [4.962, 4.429, 2.149], [7.577, 3.96, 5.112], [8.199, 7.807, 10.815], [9.271, 10.182, 10.205], [7.249, 0.914, 10.958], [4.441, 8.169, 4.225], [3.972, 3.17, 7.504], [9.052, 9.816, 7.26]], "Y": [[10.207, 8.154, 9.945], [3.347, 3.772, 3.564], [1.461, 6.248, 5.059], [8.739, 2.773, 6.546], [1.455, 3.436, 7.087], [6.85, 5.111, 8.92], [8.88, 6.048, 1.218], [6.547, 8.365, 3.489], [0.034, 9.598, 2.34], [5.574, 4.149, 6.066], [6.733, 2.952, 1.136], [10.755, 3.885, 10.137]], "Zr": [[2.011, 0.321, 9.834], [3.747, 2.946, 9.544], [2.442, 1.014, 1.901], [2.772, 9.236, 4.16], [3.708, 1.158, 6.762], [0.435, 0.876, 5.002], [5.113, 5.826, 0.848], [10.909, 3.835, 3.202], [8.344, 0.486, 3.569], [7.163, 10.149, 6.484], [7.35, 9.575, 0.004], [10.029, 8.68, 5.647], [2.73, 6.051, 9.196], [3.872, 8.799, 1.011], [1.342, 6.581, 1.284], [1.737, 8.784, 7.608], [4.77, 9.641, 8.752], [5.125, 0.841, 3.798], [9.332, 1.104, 0.085], [10.222, 0.219, 8.129], [10.095, 5.884, 7.597], [8.181, 5.841, 4.746], [4.634, 7.145, 6.115], [6.56, 1.435, 8.918]]}}, "run_times": ["melt and quench on the learned potential PET-MAD-S 1.6 (with VASP's single points, to correct its pressure), 6 runs (102 atoms): 3,459 to 13,391 s each on 4 vCPUs (AMD EPYC, Intel Xeon).", "r²SCAN+rVV10 relaxation in VASP, 6 runs (102 atoms): 459 to 860 s each on 16 vCPUs (AMD EPYC).", "r²SCAN response to a field in VASP, 4 runs (102 atoms): 1,248 to 3,194 s each on 16 vCPUs (AMD EPYC, Intel Xeon).", "r²SCAN+rVV10 force constants in VASP, 4 runs (102 atoms): 544 to 1,211 s each on 16 vCPUs (AMD EPYC, Intel Xeon).", "r²SCAN+rVV10 elastic constants in VASP, 6 runs (102 atoms): 848 to 1,456 s each on 16 vCPUs (AMD EPYC, Intel Xeon).", "HSE06 levels in VASP, 4 runs (102 atoms): 233 to 412 s each on 16 vCPUs (Intel Xeon).", "r²SCAN optical spectrum in VASP, 4 runs (102 atoms): 606 to 1,803 s each on 16 vCPUs (AMD EPYC, Intel Xeon)."]}